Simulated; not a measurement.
{"formula": "YTaRu2", "space_group": "P4/mmm", "property": "plasma frequency and Fermi velocity", "method": {"name": "r²SCAN", "program": "The DFT code and BoltzTraP2 26.3.1", "known_error": "In our tests on 28 metals, its plasma frequencies missed the measured ones by 13% in the median and were mostly too high, most of all in the magnets Fe and FeSn, at 1.7 and 2.6 times the measured."}, "notes": ["BoltzTraP2 interpolated the bands from 4410 irreducible k-points. The sums over the Fermi surface are at 300 K, without spin–orbit coupling. The plasma frequency is Drude's, unscreened. All electrons are taken to have one mean free path λ, which isn't calculated. Correlations that make electrons heavier are left out."], "structure": {"cell": {"a": 3.218, "c": 6.79}, "sites": [["Y", "1a", 0, 0, 0], ["Ta", "1b", 0, 0, 0.5], ["Ru", "2h", 0.5, 0.5, 0.2815]], "relaxed_in": "r²SCAN", "starting_structure": "a calculated one from the Open Quantum Materials Database"}, "values": {"plasma_frequency_eV": 3.4, "rms_fermi_velocity_1e5_m_per_s": 4.39, "resistivity_times_mean_free_path_1e-16_ohm_m2": 22.3, "lowest_plasma_frequency_eV": 3.3, "highest_plasma_frequency_eV": 3.45, "resistivity_times_mean_free_path_along_best_axis_1e-16_ohm_m2": 22.3, "resistivity_times_mean_free_path_along_worst_axis_1e-16_ohm_m2": 22.3}, "ground_state": {"method": "r²SCAN", "program": "dft", "energy_above_hull_meV_per_atom": 0, "magnetic_order": "none"}, "notes_on_the_results": {"notes": ["The plasma frequency is 3.45 eV in the ab plane and 3.30 along c, with a root mean square of 3.40. On their own k-mesh, these sums have 0.40 states per eV and atom at the Fermi level."]}, "run_times": {"this_property": ["r²SCAN single point with band energies, 7 runs (4 atoms, 576 k-points): from 8 s (bands at 108 k-points) to 15 s (bands at 320 k-points) on 4 vCPUs (AMD EPYC), summing to 85 s.", "r²SCAN single point with band energies, 3 runs (4 atoms, 576 k-points): from 11 s (bands at 1,680 k-points) to 14 s (bands at 2,205 k-points) on 16 vCPUs (AMD EPYC), summing to 38 s.", "BoltzTraP2, band interpolation and Boltzmann transport, 4 runs (4 atoms, 5 bands): from 9 s (108 irreducible k-points) to 27 s (1,680 irreducible k-points) on 4 vCPUs (AMD EPYC), summing to 57 s.", "BoltzTraP2, band interpolation and Boltzmann transport (4 atoms, 5 bands, 4,410 irreducible k-points): 91 s on 32 vCPUs (AMD EPYC).", "Together these used 68 vCPU-minutes."]}}